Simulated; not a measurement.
{"formula": "UO2(OH)2", "space_group": "Pbca", "property": "refractive index and optical absorption", "method": {"name": "r²SCAN+rVV10 by independent particles, moved to HSE06's gap, without excitons, local fields, phonons or spin–orbit coupling", "program": "dft", "known_error": "In our tests on 54 crystals with direct gaps over 1.2 eV, it missed the refractive index measured below the gap by 3% on average, while Abbe numbers were about a quarter too high, and absorption near the edge was often only half the measured."}, "notes": ["Local fields would lower the index and the absorption most for light polarised perpendicular to its layers. In our tests on four layered semiconductors, that index less the one within the layers was 0.2 to 0.6 too high, so a large birefringence may be half the real one, and a small one many times too small or of the wrong sign. With an empty 5f shell, the real absorption can begin far under HSE06's gap. UO₃'s begins about 1 eV under it (Wei et al., Chem. Sci. 16, 6744, 2025), and uranyl salts absorb from 2.5 eV (Skrodzki et al., Sci. Rep. 8, 11629, 2018), though our HSE06 gives UO₂F₂ a gap of 5.0 eV. If p, d or f levels of uranium form a band edge, spin–orbit coupling mixes them, which can brighten a weak or forbidden transition, though not one that parity forbids, and can shrink the spread between polarisations. r²SCAN+rVV10 misplaces the f levels of uranium, so the transitions from or to them are unreliable.", "The onsets share the error of HSE06's gap.", "The remaining notes are on the crystal's structure and ground state.", "Where empty 5f levels set the gap, that in r²SCAN+rVV10 can be far narrower than a hybrid functional's, and we haven't tested it against measurement.", "With spin–orbit coupling a gap in r²SCAN+rVV10 is usually too narrow, so it needn't be nearer the real one than the gap without."], "caution": "Some of these results are doubtful; see the notes after them.", "structure": {"cell": {"a": 5.631, "b": 6.169, "c": 9.836}, "sites": [["U", "4a", 0, 0, 0], ["O", "8c", 0.146, 0.036, 0.1615], ["O", "8c", 0.1823, 0.1986, 0.4189], ["H", "8c", 0.1534, 0.1634, 0.323]], "relaxed_in": "r²SCAN+rVV10", "starting_structure": "a calculated one from the Materials Project"}, "values": {"refractive_index_at_long_wavelengths": 1.81, "electronic_permittivity": 3.29, "refractive_index_at_589_nm": 1.84, "refractive_index_at_589_nm_by_polarisation": {"along a": 1.8, "along b": 1.77, "along c": 1.95}, "birefringence_at_long_wavelengths": 0.181, "birefringence_at_589_nm": 0.177, "abbe_number": 38, "onset_of_direct_absorption_at_1_per_μm_eV": 4.79, "onset_above_band_gap_eV": 0.06, "onset_of_direct_absorption_at_10_per_μm_eV": 5.32, "direct_absorption_at_589_nm_per_μm": 0, "efficiency_of_an_ideal_solar_cell_0.5_μm_thick_by_direct_absorption_percent": 0.0}, "measured": ["Measured: refractive index 1.735 (β, at 589 nm, least principal value).", "Measured: refractive index 1.745 (β, at 589 nm, middle principal value).", "Measured: refractive index 1.78 (β, at 589 nm, greatest principal value)."], "ground_state": {"method": "r²SCAN+rVV10", "program": "dft", "energy_above_hull_meV_per_atom": 13, "magnetic_order": "none"}, "notes_on_the_results": {"notes": ["Every transition is moved up by 1.81 eV, which makes the least direct gap 4.74 eV, as in HSE06. That is also its band gap, to within 0.02 eV.", "The transition across r²SCAN+rVV10's least direct gap, at Γ, is forbidden or nearly so: its Kane energy 2|p|²/m is under 0.01 eV. No transition at that point up to 3.0 eV higher has a mean Kane energy of 1 eV.", "Some polarisation reaches 1 per μm at 4.77 eV, and at 4.90 eV all of them do, a spread of 0.13 eV. By axis, it is first reached at 4.78 eV along a, 4.90 eV along b and 4.77 eV along c. In between, the strongest absorption falls back to 1.6 per μm, at 4.86 eV.", "Up to 12 eV, the mean ε₂, smoothed by 0.1 eV, has peaks of 2.2 at 5.6 eV, 3.5 at 9.1 eV and 5.8 at 11.6 eV.", "Spin–orbit coupling, which is left out, narrows the least direct gap by 0.42 eV, and may move the onsets by as much.", "A uranyl group also absorbs light from about 2.5 eV (Skrodzki et al., 2018, Sci. Rep. 8, 11629), by an excitation within the group, which a band gap leaves out.", "The remaining notes are on the crystal's structure and ground state.", "The crystal lies 13 meV per atom above another structure of this formula, one from the Materials Project in space group Cmce."]}, "run_times": {"this_property": ["HSE06 single point with band energies (28 atoms, 32 k-points, bands at 2 k-points): 1.9 min on 16 vCPUs (AMD EPYC).", "r²SCAN+rVV10 single point with independent-particle optics (28 atoms, 48 k-points, 24-point k-mesh for the optics, 205 bands, k·p interpolation between the k-points): 3.1 min on 4 vCPUs (AMD EPYC).", "r²SCAN+rVV10 single point with independent-particle optics (28 atoms, 48 k-points, 1 k-point for the optics, 90 empty bands): 53 s on 4 vCPUs (AMD EPYC).", "Together these used 46 vCPU-minutes."]}}